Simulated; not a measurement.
{"property": "how strain changes a hop's barrier", "host": "α-quartz", "formula": "SiO2", "defect": "an interstitial Fe", "symbol": "Fe_i", "method": "Plane-wave PAW DFT, in a supercell of 144 sites with one k-point away from Γ, Gaussian smearing of 0.01 eV and no symmetry, at 0 K and without vibrations, dispersion or spin–orbit coupling. The starts are the lowest form and the highest saddle of the lowest path for long-range travel that a search with elastic bands had found in r²SCAN, without strain and with an older build. r²SCAN relaxed the atoms to 0.005 eV/Å without strain, and to 0.01 at each strain of the series. The saddle, to twice those forces, came from a minimum-mode search that tested its curvature and order once but not its ends, and was mostly followed by relaxations across that mode and our own Newton steps along it. HSE06, PBEsol and DD-r²SCAN each moved the atoms again, without strain. Each method has its own lattice and elastic constants, and its cutoff's middle is 570 eV in r²SCAN, 510 eV in HSE06, 510 eV in PBEsol and 570 eV in DD-r²SCAN. DD-r²SCAN is a dielectric-dependent global hybrid on r²SCAN, whose 41.7% of exact exchange is the inverse of r²SCAN's optical permittivity. Each relaxed cell was searched for lower electronic states, with an open shell's net spin held. A strained one starts from the unstrained structure and magnetic order, so another form may come lower under strain. Dipoles come from the stress less the perfect supercell's, averaged over the defect's own symmetry. Charged formation energies have Kumagai and Oba's correction, with r²SCAN's static permittivity and its slope in the strain. Their dipoles take the band edge's own slope, in place of the program's estimated offset. A barrier is a plain difference of energies.", "known_error": "This kind missed its check against measurements. The main methods missed five measured migration volumes, all small, by 93% of their mean size on average. Only one was in a host with a gap, germanium, where r²SCAN has the right sign but over twice the size. No saddle's anisotropy was checked. A migration volume can depend on the supercell's size, mostly in oxides and Ge. In r²SCAN a larger supercell changed 13 of 77 migration volumes by over 10% and 0.5 Å³, with a median of 19% among those. Ten of them were among the 32 in oxides, and two among the five in Ge.", "definitions": "Strain and stress are positive in tension. The conventional cell's a lies along x and its b in the plane of x and y, and tensors are listed as xx, yy, zz, yz, xz and xy. The elastic dipole is minus the formation energy's slope in the strain, with the atoms' chemical potentials fixed. The relaxation volume is that energy's slope in the pressure, where 1 Å³ is 6.24 meV/GPa. It's the crystal's change of volume at a fixed number of sites. An atom's listed neighbours are only its nearest, and may leave out bonds that are over about a tenth longer. A charged defect's values depend on where its electrons go, and have the Fermi level tied to the valence band's top unless they name the conduction band. Where a strain splits either edge, dipoles and slopes take its mean. The barrier is the saddle's energy over the lowest form's, which needn't lie beside it, and leaves out the defect's formation. The migration dipole is the saddle's less the mean over the lowest form's orientations, and a positive migration volume means that pressure raises the barrier. Under biaxial strain the crystal is a film on the named plane with a free face, and under uniaxial stress a bar along the named direction with free sides, both by linear elasticity. Slopes are for the printed orientation under each equivalent plane or direction. The series takes at each sign the one that lowers the energy most, as if the defect could turn, and does so for the form and the saddle separately, so it gives the easiest copy of this hop, which needn't be enough for long-range travel. The barrier's slopes hold only while a strain splits the lowest form's orientations by less than kT.", "notes": ["In this host relaxation volumes, and the slopes that follow from them, can depend on the supercell's size. In r²SCAN a larger supercell changed 5 of 14 tested states' relaxation volumes in this host by 12 to 26%.", "This charge needn't be the stable one at a given Fermi level.", "Without strain, one such path runs only along one line, or any equivalent one, and the search found none as low that spreads further.", "All the methods share a supercell and k-point that needn't have the host's symmetry. Where an unpaired electron has nearly equal orbitals to choose from, that can pick one or turn the dipole.", "PBEsol has no value for the saddle, since an atom moved 0.43 Å from r²SCAN's structure."], "host_crystal": {"space_group": "P3_221", "a_b_c_Å": {"r²SCAN": [4.919, 4.919, 5.416], "HSE06": [4.982, 4.982, 5.467], "PBEsol": [4.949, 4.949, 5.441], "DD-r²SCAN": [4.904, 4.904, 5.392]}, "volume_per_atom_Å3": {"r²SCAN": 12.61, "HSE06": 13.06, "PBEsol": 12.82, "DD-r²SCAN": 12.48}, "bulk_modulus_GPa": {"r²SCAN": 38, "HSE06": 32, "PBEsol": 31, "DD-r²SCAN": 36}, "elastic_constants_in_r²SCAN_GPa": {"C11": 86, "C12": 9, "C13": 12, "C14": 18, "C24": -18, "C33": 106, "C44": 59, "C56": 18, "C66": 39}, "band_gap_eV": {"r²SCAN": 6.61, "HSE06": 7.7, "PBEsol": 5.73, "DD-r²SCAN": 10.63}, "gap_under_pressure_meV_per_GPa": {"r²SCAN": 93.1, "HSE06": 105.0, "PBEsol": 78.1, "DD-r²SCAN": 129.0}}, "lowest_form": {"charge": 2, "net_spin_μB": 4, "structure_in_r²SCAN": {"point_group_within_0.04_Å": "1", "in_words": "One Fe lies between the sites, with 2 O at 1.99 to 2.00 Å and 3 O at 2.23 to 2.31 Å. The host's other largest moves are O by 0.39 Å, O by 0.34 Å and Si by 0.30 Å. The largest moments, in μB, are 3.62 on Fe.", "nearest_atoms_Å": ["Fe 0.00 0.00 0.00", "O 0.15 -1.98 -0.12", "O 0.23 1.94 0.42", "O -1.62 -0.75 -1.33", "O 1.25 0.98 -1.62", "O -1.52 0.63 1.63", "O 1.19 -0.96 1.92", "Si -1.32 -2.30 -0.84"]}, "Bader_charges_and_volumes_in_r²SCAN": "Fe +1.47 e and 11.2 Å³; the perfect host's O -1.68 e and 17.6 Å³; the perfect host's Si +3.37 e and 2.7 Å³", "elastic_dipole_eV": {"r²SCAN": [-0.6, 4.6, -1.0, 0.8, 0.2, 0.1], "HSE06": [-0.9, 4.1, -2.2, 0.4, 0.2, 0.0], "PBEsol": [-0.9, 3.3, -1.6, 0.5, 0.5, 0.2], "DD-r²SCAN": [-0.7, 4.7, -1.7, 0.7, 0.1, -0.1]}, "relaxation_volume_Å3": {"r²SCAN": 4.9, "HSE06": 2.6, "PBEsol": 2.1, "DD-r²SCAN": 4.3}, "relaxation_volume_with_the_Fermi_level_at_the_conduction_band_Å3": {"r²SCAN": 34.8, "HSE06": 36.2, "PBEsol": 27.1, "DD-r²SCAN": 45.7}}, "saddle": {"charge": 2, "net_spin_μB": 4, "structure_in_r²SCAN": {"point_group_within_0.04_Å": "1", "in_words": "One Fe lies between the sites, with 4 O at 2.01 to 2.04 Å. The host's other largest moves are Si by 0.31 Å. The largest moments, in μB, are 3.63 on Fe.", "nearest_atoms_Å": ["Fe 0.00 0.00 0.00", "O -1.64 -0.67 0.94", "O 1.62 1.09 0.51", "O 1.58 -1.01 -0.79", "O -1.56 0.67 -1.13", "Si 2.72 0.03 -0.15"]}, "Bader_charges_and_volumes_in_r²SCAN": "Fe +1.46 e and 12.0 Å³", "elastic_dipole_eV": {"r²SCAN": [3.7, 0.1, -0.3, 0.8, -0.4, 0.5], "HSE06": [3.7, -0.6, -1.2, 0.8, -0.2, 0.3], "DD-r²SCAN": [4.0, -0.5, -1.0, 0.8, -0.2, 0.3]}, "relaxation_volume_Å3": {"r²SCAN": 5.4, "HSE06": 3.7, "DD-r²SCAN": 4.2}, "relaxation_volume_with_the_Fermi_level_at_the_conduction_band_Å3": {"r²SCAN": 35.2, "HSE06": 37.4, "DD-r²SCAN": 45.5}}, "hop": {"largest_moves_between_its_ends": "Fe by (0.0, 0.1, 1.8) Å", "barrier_eV": {"r²SCAN": 0.08, "HSE06": 0.07, "DD-r²SCAN": 0.11}, "migration_dipole_eV": {"r²SCAN": [1.7, -1.9, 0.7, 0.8, -0.4, 0.5], "HSE06": [2.1, -2.2, 1.0, 0.8, -0.2, 0.3], "DD-r²SCAN": [1.9, -2.6, 0.7, 0.8, -0.2, 0.3]}, "migration_volume_Å3": {"r²SCAN": 0.5, "HSE06": 1.2, "DD-r²SCAN": -0.1}, "slopes_of_the_barrier": {"meV_per_%_of_biaxial_strain": {"(0 0 1)": {"r²SCAN": 4, "HSE06": 3, "DD-r²SCAN": 8}}, "meV_per_%_of_strain_under_uniaxial_stress": {"[1 0 0]": {"r²SCAN": -16, "HSE06": -18, "DD-r²SCAN": -19}, "[1 1 0]": {"r²SCAN": 5, "HSE06": 8, "DD-r²SCAN": 11}, "[0 1 0]": {"r²SCAN": 17, "HSE06": 14, "DD-r²SCAN": 18}}}, "classical_rates_with_an_assumed_prefactor_of_1e13_per_s": {"at_400_°C": "A method's barrier is under 3 kT, so such a rate doesn't apply."}}, "agreement_of_the_methods": "Each of the defect's volumes and slopes has 3 to 4 methods. Of the 8 that aren't close to zero, they differ on the sign of 1 (the migration volume), and their range is a median 36% of the largest size.", "series_in_r²SCAN": {"hydrostatic_pressure": {"volume_change_%": [-1.5, 0.0, 1.5], "pressure_GPa": [0.59, 0.0, -0.55], "lowest_form": {"mean_distance_from_Fe_to_its_3_nearest_O_Å": [2.07, 2.072, 2.075]}, "saddle": {"mean_distance_from_Fe_to_its_4_nearest_O_Å": [2.025, 2.026, 2.027]}, "barrier_eV": [0.077, 0.075, 0.073]}, "biaxial_strain_on_(0 0 1)": {"strain_%": [-2.0, -1.0, 0.0, 1.0, 2.0], "stress_GPa": [-2.01, -0.96, 0.0, 0.89, 1.7], "volume_change_per_unit_strain": 1.77, "lowest_form": {"mean_distance_from_Fe_to_its_3_nearest_O_Å": [2.061, 2.067, 2.072, 2.077, 2.082]}, "saddle": {"mean_distance_from_Fe_to_its_4_nearest_O_Å": [2.019, 2.023, 2.026, 2.029, 2.032]}, "barrier_eV": [0.066, 0.071, 0.075, 0.079, 0.083]}, "uniaxial_stress_along_[1 0 0]_unless_another_is_named": {"strain_%": [-1.0, 0.0, 1.0], "stress_GPa": [-0.77, 0.0, 0.77], "volume_change_per_unit_strain": 0.74, "lowest_form": {"direction": ["[1 0 0]", null, "[1 1 0]"], "mean_distance_from_Fe_to_its_3_nearest_O_Å": [2.077, 2.072, 2.073]}, "saddle": {"direction": ["[0 1 0]", null, "[1 0 0]"], "mean_distance_from_Fe_to_its_4_nearest_O_Å": [2.024, 2.026, 2.03]}, "barrier_eV": [0.096, 0.075, 0.074]}}, "run_times": ["r²SCAN relaxation and search for lower states of the perfect supercell, in the DFT code (144 atoms): 97 s on 8 vCPUs (AMD EPYC).", "r²SCAN relaxation and search for lower states, in the DFT code (145 atoms): 300 s on 8 vCPUs (AMD EPYC).", "r²SCAN relaxations and searches for lower states under strain of the perfect supercell, in the DFT code, 5 runs (144 atoms): 147 to 279 s each on 8 vCPUs (AMD EPYC).", "r²SCAN relaxations and searches for lower states under strain, in the DFT code (145 atoms): 3,361 s on 8 vCPUs (Intel Xeon).", "r²SCAN saddle search and search for lower states, in the DFT code (145 atoms): 2,395 s on 8 vCPUs (AMD EPYC).", "r²SCAN saddle searches and searches for lower states under strain, in the DFT code (145 atoms): 2,599 s on 8 vCPUs (AMD EPYC).", "HSE06 relaxation and search for lower states of the perfect supercell, in the DFT code (144 atoms): 24 s on one H200.", "HSE06 relaxation and search for lower states, in the DFT code (145 atoms): 32 s on one H200.", "HSE06 saddle search and search for lower states, in the DFT code (145 atoms): 39 s on one H200.", "PBEsol relaxation and search for lower states of the perfect supercell, in the DFT code (144 atoms): 44 s on 8 vCPUs (AMD EPYC).", "PBEsol relaxation and search for lower states, in the DFT code (145 atoms): 124 s on 8 vCPUs (AMD EPYC).", "PBEsol saddle search and search for lower states, in the DFT code (145 atoms): 1,673 s on 8 vCPUs (Intel Xeon).", "DD-r²SCAN relaxation and search for lower states of the perfect supercell, in the DFT code (144 atoms): 47 s on one H200.", "DD-r²SCAN relaxation and search for lower states, in the DFT code (145 atoms): 57 s on one H200.", "DD-r²SCAN saddle search and search for lower states, in the DFT code (145 atoms): 337 s on one H200."]}